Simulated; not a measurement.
{"formula": "V2Se3", "space_group": "P-1", "property": "relaxed structure and formation energy", "method": {"name": "r²SCAN", "program": "dft", "known_error": "On compounds other than oxides and halides in our tests, it missed measured formation enthalpies by 0.06 eV per atom and volumes by 1.6% on average. Its competing phases and elements may have used any of our builds. Put on one zero, their energies agreed within 0.13 meV per atom in nine of ten, but about one magnetic run in fifty ended in another state."}, "notes": ["DFT took every step of the relaxation. No distortion of lower symmetry was looked for, except any that an order of spins or orbitals brings, so the crystal may be unstable against one.", "The hull is built from a list of measured and predicted phases of these elements, in the same method. Most of those were relaxed by a learned potential and then loosely by DFT, which in a few left the potential's cell as it was.", "In our tests the cohesive energies of 22 transition metals missed by 0.4 eV per atom on average, and a compound carries its elements' errors in proportion.", "A label such as V1 counts that element's sites, in the structure's order.", "The formation energy is relative to bcc V and trigonal Se.", "r²SCAN can choose the wrong magnetic order, or give one to a crystal that really has none."], "caution": "Some of these results are doubtful; see the notes after them.", "structure": {"cell": {"a": 6.916, "b": 7.253, "c": 8.651, "alpha": 90.57, "beta": 104.54, "gamma": 104.71}, "sites": [["V", "2i", 0.0155, 0.2458, 0.0314], ["V", "2i", 0.3016, 0.5485, 0.3259], ["V", "2i", 0.3208, 0.1095, 0.3156], ["V", "2i", 0.3368, 0.3237, 0.8214], ["Se", "2i", 0.033, 0.2515, 0.3186], ["Se", "2i", 0.0572, 0.7703, 0.2811], ["Se", "2i", 0.2738, 0.5675, 0.0252], ["Se", "2i", 0.2783, 0.0674, 0.0203], ["Se", "2i", 0.3884, 0.5906, 0.6355], ["Se", "2i", 0.4241, 0.1147, 0.6292]], "relaxed_in": "r²SCAN", "before_relaxation": {"source": "a guess, made by putting other elements into another crystal's structure, and relaxing or resizing it with learned potentials", "space_group": "P-1", "cell": {"a": 6.966, "b": 7.223, "c": 8.683, "alpha": 91.44, "beta": 105.89, "gamma": 104.32}, "sites": [["V", "2i", 0.015, 0.2453, 0.0333], ["V", "2i", 0.3098, 0.5488, 0.3273], ["V", "2i", 0.3236, 0.1099, 0.3147], ["V", "2i", 0.3282, 0.3206, 0.8205], ["Se", "2i", 0.0385, 0.2559, 0.3212], ["Se", "2i", 0.0657, 0.7739, 0.2822], ["Se", "2i", 0.2735, 0.5652, 0.025], ["Se", "2i", 0.278, 0.0659, 0.0198], ["Se", "2i", 0.3825, 0.5917, 0.637], ["Se", "2i", 0.4209, 0.1117, 0.6268]]}}, "values": {"formation_energy_eV_per_atom": -0.999, "energy_above_hull_meV_per_atom": 4, "cohesive_energy_eV_per_atom": 4.38, "band_gap_eV": 0.05, "gap_is_direct": false, "least_direct_gap_eV": 0.14, "density_g_per_cm3": 5.56, "volume_Å3_per_atom": 20.25, "magnetic_order": "ferromagnetic", "kind_of_order_is_decided_in_this_method": true, "net_moment_μB_per_formula_unit": 4.0, "dimensions_of_bonding": 3, "is_polar": false, "nearest_neighbours_Å": {"V–Se": 2.45}, "neighbours": {"V1 and V2": "6 Se at 2.45 to 2.64 Å and 3 V at 3.03 to 3.22 Å [VSe₆ octahedron, angles 80 to 101°]", "V3 and V4": "6 Se at 2.47 to 2.67 Å and 2 V at 3.03 to 3.22 Å [VSe₆ octahedron, angles 77 to 100°]", "Se1": "3 V (1 at 2.45, 1 at 2.46 and 1 at 2.47 Å)", "Se2 and Se6": "4 V at 2.52 to 2.65 Å", "Se3": "5 V at 2.56 to 2.67 Å", "Se4 and Se5": "4 V at 2.50 to 2.59 Å"}, "lowest_mixture_of_other_formulas": [{"formula": "V5Se8", "space_group": "C2/m", "share_of_atoms": 0.65, "formation_energy_eV_per_atom": -0.98, "structure_is_from": "the Materials Project"}, {"formula": "V3Se4", "space_group": "C2/m", "share_of_atoms": 0.35, "formation_energy_eV_per_atom": -1.047, "structure_is_from": "the Materials Project"}], "energy_above_that_mixture_meV_per_atom": 4}, "notes_on_the_results": {"notes": ["Through its 6 Se, each V shares faces with 0 to 2 V, edges with 1 to 6 V, and corners with 3 to 12 V (V–Se–V 126 to 131°).", "Started from a learned potential's guess instead, DFT relaxes the crystal into another form, which isn't clearly lower.", "Another structure of this formula, one built by analogy in space group P2_1/m, lies 8 meV per atom above the crystal.", "The relaxed crystal is itself among the listed phases, one built by analogy.", "The band gap is indirect, from a point near k = (−0.5, 0.44, 0.33) to a point near k = (0.21, 0.17, −0.59). Both edges of the gap belong to the majority spin. The least direct gap within one spin lies at a point near k = (0.17, 0.06, 0.41). Here k is in the reciprocal axes of the conventional cell.", "Calculated moments can open a gap as narrow as this crystal's in one that is really a metal, as r²SCAN's do in TaSe₂, though a real gap may also be wider."]}, "run_times": {"relaxation_and_ground_state": ["The learned potential PET-OMat, first guess at the structure, which DFT may not use (20 atoms): 11 s on 4 vCPUs (AMD EPYC).", "r²SCAN single point, 114 runs: from 14 s (20 atoms, 24 k-points, spin-polarised) to 4.4 min (20 atoms, 120 k-points, spin-polarised, light settings) on 16 vCPUs, summing to 2.0 h.", "r²SCAN relaxation, 13 runs (spin-polarised): from 46 s (40 atoms, 24 k-points, 6 steps) to 7.1 min (80 atoms, 30 k-points, 6 steps) on 16 vCPUs (AMD EPYC), summing to 33 min.", "r²SCAN single point with band energies, 3 runs (20 atoms, 288 k-points, spin-polarised): from 1.9 min (bands at 15 k-points) to 4.2 min (bands at 306 k-points) on 16 vCPUs (AMD EPYC), summing to 8.4 min.", "Together these used 44 vCPU-hours."]}}